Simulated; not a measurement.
{"material": "amorphous HoYO₃ on 4H-SiC", "family": "amorphous insulators on GaN and silicon carbide", "design": {"channel": "4H-SiC", "host": "Ho", "guest": "Y", "share": 0.5, "nitrogen": 0}, "what": "one periodic stack of amorphous HoYO₃ and 4H-SiC(0001), with two interfaces", "formula": "Ho18Y18C120H24O66Si120", "method": "Quenched from the melt with the learned potential PET-MAD, and partly relaxed in r²SCAN (our DFT code) with the channel's inner planes held. The barriers use this stack's line-up, HSE06 edges for the channel, and dielectric-dependent PBE0 edges for the vibrating glass. The channel is two mirrored halves, whose backs are capped with hydrogen and face each other across a gap.", "check_against_measurements": {"summary": "Barriers for holes were compared with 18 photoemission values from three groups, mostly of simple oxides on GaN. A change of insulator within one group's values was 0.63 eV off, against 1.03 eV for predicting no change, but among the metal oxides alone it was hardly better than predicting no change. Barriers for electrons failed the same check (1.6 eV off, no better than no change), and oxynitrides, the interface's own dipole and the other properties are unchecked.", "properties": {"barrier for holes": {"bar": "missed, with an error in a change of 0.63 eV, where 0.5 was allowed and predicting no change gives 1.03", "least_change_taken_as_resolved": "0.65 eV"}}, "failed": {"barrier for electrons": "an error in a change of 1.63 eV, against a bar of 0.50 and 1.60 for predicting no change"}}, "known_limit": "Against 12 measured cases on GaN and SiC, ten of this method's conduction edges were within about 0.8 eV, as often high as low. MgO's was about 3 eV too low, and that of an oxide of Al and Ti 1.5 eV too high. So a change in the barrier for electrons between insulators was no better than predicting none. Where our DFT code holds a lanthanide's 4f shell in the core, it uses pslibrary's PAW files with an added f projector. That projector was set by agreement with VASP, so a repeat in VASP isn't wholly independent.", "caveats": ["The learned potential treated Ho as Y. DFT has Ho with its 4f shell in the core, so the edges leave out any 4f levels.", "By our own rule, a cell is partly crystallised if its cations' strongest Bragg peak is over half a perfect crystal's. Glassy ones have 0.15 to 0.4 of it, and some lie between.", "The hybrid's gaps of these glasses can miss those of real films by about 2 eV either way. Silica's is 9.9 eV against a measured 8.9 (Afanas'ev and Stesmans, 2000), and MgO's barriers on GaN are 2.3 eV for holes and 0.1 for electrons, against a measured 1.2 and 2.8 (Supardan and colleagues, 2019)."], "caution": "Some of these results are doubtful; see the notes after them.", "quench_ps": 13.8, "partly_crystallised": false, "strongest_bragg_peak_of_the_cations": 0.334, "barriers_ev": {"electrons": -0.349, "holes": 2.873}, "r2scan_gap_at_one_k_point_ev": 2.06, "largest_force_left_ev_angstrom": 0.088, "structure_from_learned_potential": {"lattice_angstrom": [[9.228, 5.328, 0.0], [-9.228, 5.328, 0.0], [0.0, 0.0, 45.081]], "sites_fractional": [["Si", 0.994, 0.5028, 0.6087], ["Si", 0.1645, 0.8299, 0.6083], ["Si", 0.9981, 0.0025, 0.6095], ["Si", 0.1669, 0.3355, 0.6084], ["Si", 0.3321, 0.6625, 0.6067], ["Si", 0.3344, 0.164, 0.6089], ["Si", 0.496, 0.4978, 0.6069], ["Si", 0.6658, 0.8371, 0.6076], ["Si", 0.497, 0.9942, 0.6081], ["Si", 0.6627, 0.3317, 0.6086], ["Si", 0.8311, 0.6695, 0.6092], ["Si", 0.8333, 0.1712, 0.6083], ["C", 0.164, 0.6649, 0.594], ["C", 0.3316, 0.9975, 0.5945], ["C", 0.167, 0.1669, 0.5954], ["C", 0.3312, 0.4971, 0.5928], ["C", 0.4985, 0.8317, 0.5933], ["C", 0.4978, 0.3313, 0.594], ["C", 0.665, 0.6678, 0.5947], ["C", 0.8337, 0.0036, 0.5943], ["C", 0.6639, 0.1654, 0.5947], ["C", 0.828, 0.5012, 0.5946], ["C", 0.9985, 0.8347, 0.5951], ["C", 0.0, 0.337, 0.5947], ["Si", 0.1659, 0.6662, 0.5522], ["Si", 0.3329, 0.9995, 0.5523], ["Si", 0.1667, 0.1666, 0.5527], ["Si", 0.3326, 0.4991, 0.5516], ["Si", 0.4999, 0.8333, 0.5518], ["Si", 0.4995, 0.3327, 0.5521], ["Si", 0.6666, 0.6669, 0.5523], ["Si", 0.8336, 0.0008, 0.5523], ["Si", 0.6661, 0.1664, 0.5524], ["Si", 0.8323, 0.5003, 0.5524], ["Si", 0.9996, 0.8336, 0.5526], ["Si", 0.0002, 0.3343, 0.5525], ["C", 0.1667, 0.5, 0.5382], ["C", 0.3333, 0.8333, 0.5382], ["C", 0.1667, 1.0, 0.5382], ["C", 0.3333, 0.3333, 0.5382], ["C", 0.5, 0.6667, 0.5382], ["C", 0.5, 0.1667, 0.5382], ["C", 0.6667, 0.5, 0.5382], ["C", 0.8333, 0.8333, 0.5382], ["C", 0.6667, 1.0, 0.5382], ["C", 0.8333, 0.3333, 0.5382], ["C", 0.0, 0.6667, 0.5382], ["C", 0.0, 0.1667, 0.5382], ["Si", 0.1667, 0.5, 0.4962], ["Si", 0.3333, 0.8333, 0.4962], ["Si", 0.1667, 1.0, 0.4962], ["Si", 0.3333, 0.3333, 0.4962], ["Si", 0.5, 0.6667, 0.4962], ["Si", 0.5, 0.1667, 0.4962], ["Si", 0.6667, 0.5, 0.4962], ["Si", 0.8333, 0.8333, 0.4962], ["Si", 0.6667, 1.0, 0.4962], ["Si", 0.8333, 0.3333, 0.4962], ["Si", 0.0, 0.6667, 0.4962], ["Si", 0.0, 0.1667, 0.4962], ["C", 0.1667, 0.6667, 0.4822], ["C", 0.3333, 0.0, 0.4822], ["C", 0.1667, 0.1667, 0.4822], ["C", 0.3333, 0.5, 0.4822], ["C", 0.5, 0.8333, 0.4822], ["C", 0.5, 0.3333, 0.4822], ["C", 0.6667, 0.6667, 0.4822], ["C", 0.8333, 0.0, 0.4822], ["C", 0.6667, 0.1667, 0.4822], ["C", 0.8333, 0.5, 0.4822], ["C", 0.0, 0.8333, 0.4822], ["C", 0.0, 0.3333, 0.4822], ["Si", 0.1667, 0.6667, 0.4403], ["Si", 0.3333, 0.0, 0.4403], ["Si", 0.1667, 0.1667, 0.4403], ["Si", 0.3333, 0.5, 0.4403], ["Si", 0.5, 0.8333, 0.4403], ["Si", 0.5, 0.3333, 0.4403], ["Si", 0.6667, 0.6667, 0.4403], ["Si", 0.8333, 0.0, 0.4403], ["Si", 0.6667, 0.1667, 0.4403], ["Si", 0.8333, 0.5, 0.4403], ["Si", 0.0, 0.8333, 0.4403], ["Si", 0.0, 0.3333, 0.4403], ["C", 1.0, 0.5, 0.4265], ["C", 0.1667, 0.8333, 0.4265], ["C", 0.0, 0.0, 0.4265], ["C", 0.1667, 0.3333, 0.4265], ["C", 0.3333, 0.6667, 0.4265], ["C", 0.3333, 0.1667, 0.4265], ["C", 0.5, 0.5, 0.4265], ["C", 0.6667, 0.8333, 0.4265], ["C", 0.5, 1.0, 0.4265], ["C", 0.6667, 0.3333, 0.4265], ["C", 0.8333, 0.6667, 0.4265], ["C", 0.8333, 0.1667, 0.4265], ["Si", 1.0, 0.5, 0.3845], ["Si", 0.1667, 0.8333, 0.3845], ["Si", 0.0, 0.0, 0.3845], ["Si", 0.1667, 0.3333, 0.3845], ["Si", 0.3333, 0.6667, 0.3845], ["Si", 0.3333, 0.1667, 0.3845], ["Si", 0.5, 0.5, 0.3845], ["Si", 0.6667, 0.8333, 0.3845], ["Si", 0.5, 1.0, 0.3845], ["Si", 0.6667, 0.3333, 0.3845], ["Si", 0.8333, 0.6667, 0.3845], ["Si", 0.8333, 0.1667, 0.3845], ["C", 0.1667, 0.6667, 0.3705], ["C", 0.3333, 0.0, 0.3705], ["C", 0.1667, 0.1667, 0.3705], ["C", 0.3333, 0.5, 0.3705], ["C", 0.5, 0.8333, 0.3705], ["C", 0.5, 0.3333, 0.3705], ["C", 0.6667, 0.6667, 0.3705], ["C", 0.8333, 0.0, 0.3705], ["C", 0.6667, 0.1667, 0.3705], ["C", 0.8333, 0.5, 0.3705], ["C", 0.0, 0.8333, 0.3705], ["C", 0.0, 0.3333, 0.3705], ["H", 0.1667, 0.6667, 0.3468], ["H", 0.3333, 0.0, 0.3468], ["H", 0.1667, 0.1667, 0.3468], ["H", 0.3333, 0.5, 0.3468], ["H", 0.5, 0.8333, 0.3468], ["H", 0.5, 0.3333, 0.3468], ["H", 0.6667, 0.6667, 0.3468], ["H", 0.8333, 0.0, 0.3468], ["H", 0.6667, 0.1667, 0.3468], ["H", 0.8333, 0.5, 0.3468], ["H", 0.0, 0.8333, 0.3468], ["H", 0.0, 0.3333, 0.3468], ["Si", 0.9999, 0.5024, 0.0007], ["Si", 0.1692, 0.8457, 0.9997], ["Si", 0.9959, 0.0022, 0.999], ["Si", 0.1649, 0.3374, 0.9985], ["Si", 0.333, 0.6747, 0.9997], ["Si", 0.3384, 0.1715, 0.9995], ["Si", 0.4979, 0.5026, 0.9996], ["Si", 0.6664, 0.8322, 0.9992], ["Si", 0.5036, 0.0034, 0.9994], ["Si", 0.67, 0.3413, 0.9998], ["Si", 0.8398, 0.6717, 0.0012], ["Si", 0.8335, 0.1704, 0.0011], ["C", 0.1657, 0.6735, 0.0134], ["C", 0.3376, 0.0053, 0.014], ["C", 0.167, 0.1698, 0.0121], ["C", 0.3315, 0.5037, 0.0132], ["C", 0.5025, 0.8364, 0.0136], ["C", 0.5012, 0.3382, 0.0138], ["C", 0.6678, 0.6673, 0.0135], ["C", 0.831, 0.001, 0.0138], ["C", 0.6678, 0.1719, 0.014], ["C", 0.8356, 0.5038, 0.0147], ["C", 0.0018, 0.8406, 0.0145], ["C", 0.0012, 0.3363, 0.0143], ["Si", 0.1665, 0.6681, 0.0555], ["Si", 0.3342, 0.0008, 0.0557], ["Si", 0.1667, 0.1672, 0.055], ["Si", 0.3327, 0.5003, 0.0554], ["Si", 0.5006, 0.8339, 0.0555], ["Si", 0.5002, 0.3341, 0.0557], ["Si", 0.6666, 0.6666, 0.0556], ["Si", 0.8327, 0.9997, 0.0557], ["Si", 0.6666, 0.1675, 0.0557], ["Si", 0.8336, 0.5003, 0.0561], ["Si", 0.0005, 0.8349, 0.056], ["Si", 0.0006, 0.3339, 0.0559], ["C", 0.1667, 0.5, 0.0697], ["C", 0.3333, 0.8333, 0.0697], ["C", 0.1667, 1.0, 0.0697], ["C", 0.3333, 0.3333, 0.0697], ["C", 0.5, 0.6667, 0.0697], ["C", 0.5, 0.1667, 0.0697], ["C", 0.6667, 0.5, 0.0697], ["C", 0.8333, 0.8333, 0.0697], ["C", 0.6667, 1.0, 0.0697], ["C", 0.8333, 0.3333, 0.0697], ["C", 0.0, 0.6667, 0.0697], ["C", 0.0, 0.1667, 0.0697], ["Si", 0.1667, 0.5, 0.1117], ["Si", 0.3333, 0.8333, 0.1117], ["Si", 0.1667, 1.0, 0.1117], ["Si", 0.3333, 0.3333, 0.1117], ["Si", 0.5, 0.6667, 0.1117], ["Si", 0.5, 0.1667, 0.1117], ["Si", 0.6667, 0.5, 0.1117], ["Si", 0.8333, 0.8333, 0.1117], ["Si", 0.6667, 1.0, 0.1117], ["Si", 0.8333, 0.3333, 0.1117], ["Si", 0.0, 0.6667, 0.1117], ["Si", 0.0, 0.1667, 0.1117], ["C", 0.1667, 0.6667, 0.1257], ["C", 0.3333, 0.0, 0.1257], ["C", 0.1667, 0.1667, 0.1257], ["C", 0.3333, 0.5, 0.1257], ["C", 0.5, 0.8333, 0.1257], ["C", 0.5, 0.3333, 0.1257], ["C", 0.6667, 0.6667, 0.1257], ["C", 0.8333, 0.0, 0.1257], ["C", 0.6667, 0.1667, 0.1257], ["C", 0.8333, 0.5, 0.1257], ["C", 0.0, 0.8333, 0.1257], ["C", 0.0, 0.3333, 0.1257], ["Si", 0.1667, 0.6667, 0.1676], ["Si", 0.3333, 0.0, 0.1676], ["Si", 0.1667, 0.1667, 0.1676], ["Si", 0.3333, 0.5, 0.1676], ["Si", 0.5, 0.8333, 0.1676], ["Si", 0.5, 0.3333, 0.1676], ["Si", 0.6667, 0.6667, 0.1676], ["Si", 0.8333, 0.0, 0.1676], ["Si", 0.6667, 0.1667, 0.1676], ["Si", 0.8333, 0.5, 0.1676], ["Si", 0.0, 0.8333, 0.1676], ["Si", 0.0, 0.3333, 0.1676], ["C", 1.0, 0.5, 0.1814], ["C", 0.1667, 0.8333, 0.1814], ["C", 0.0, 0.0, 0.1814], ["C", 0.1667, 0.3333, 0.1814], ["C", 0.3333, 0.6667, 0.1814], ["C", 0.3333, 0.1667, 0.1814], ["C", 0.5, 0.5, 0.1814], ["C", 0.6667, 0.8333, 0.1814], ["C", 0.5, 1.0, 0.1814], ["C", 0.6667, 0.3333, 0.1814], ["C", 0.8333, 0.6667, 0.1814], ["C", 0.8333, 0.1667, 0.1814], ["Si", 1.0, 0.5, 0.2234], ["Si", 0.1667, 0.8333, 0.2234], ["Si", 0.0, 0.0, 0.2234], ["Si", 0.1667, 0.3333, 0.2234], ["Si", 0.3333, 0.6667, 0.2234], ["Si", 0.3333, 0.1667, 0.2234], ["Si", 0.5, 0.5, 0.2234], ["Si", 0.6667, 0.8333, 0.2234], ["Si", 0.5, 1.0, 0.2234], ["Si", 0.6667, 0.3333, 0.2234], ["Si", 0.8333, 0.6667, 0.2234], ["Si", 0.8333, 0.1667, 0.2234], ["C", 0.1667, 0.6667, 0.2374], ["C", 0.3333, 0.0, 0.2374], ["C", 0.1667, 0.1667, 0.2374], ["C", 0.3333, 0.5, 0.2374], ["C", 0.5, 0.8333, 0.2374], ["C", 0.5, 0.3333, 0.2374], ["C", 0.6667, 0.6667, 0.2374], ["C", 0.8333, 0.0, 0.2374], ["C", 0.6667, 0.1667, 0.2374], ["C", 0.8333, 0.5, 0.2374], ["C", 0.0, 0.8333, 0.2374], ["C", 0.0, 0.3333, 0.2374], ["H", 0.1667, 0.6667, 0.2611], ["H", 0.3333, 0.0, 0.2611], ["H", 0.1667, 0.1667, 0.2611], ["H", 0.3333, 0.5, 0.2611], ["H", 0.5, 0.8333, 0.2611], ["H", 0.5, 0.3333, 0.2611], ["H", 0.6667, 0.6667, 0.2611], ["H", 0.8333, 0.0, 0.2611], ["H", 0.6667, 0.1667, 0.2611], ["H", 0.8333, 0.5, 0.2611], ["H", 0.0, 0.8333, 0.2611], ["H", 0.0, 0.3333, 0.2611], ["O", 0.9397, 0.6873, 0.7143], ["O", 0.9698, 0.3478, 0.8554], ["Ho", 0.494, 0.4129, 0.7446], ["Ho", 0.5284, 0.1353, 0.6766], ["O", 0.0025, 0.1883, 0.7008], ["Ho", 0.0757, 0.9929, 0.8043], ["O", 0.4909, 0.5074, 0.963], ["O", 0.9674, 0.6585, 0.8432], ["O", 0.9789, 0.3382, 0.7542], ["O", 0.7562, 0.8253, 0.9011], ["O", 0.6633, 0.612, 0.8514], ["Y", 0.1026, 0.2187, 0.744], ["O", 0.5709, 0.4571, 0.6968], ["O", 0.8394, 0.1829, 0.6447], ["Y", 0.8063, 0.0213, 0.6776], ["O", 0.839, 0.1727, 0.9649], ["O", 0.6701, 0.8468, 0.6438], ["O", 0.3468, 0.1634, 0.6459], ["O", 0.9075, 0.5288, 0.7823], ["O", 0.0231, 0.1647, 0.908], ["Y", 0.5382, 0.827, 0.7405], ["Ho", 0.0387, 0.6817, 0.9354], ["O", 0.7376, 0.1826, 0.9097], ["Ho", 0.5328, 0.1937, 0.8006], ["Ho", 0.1698, 0.0607, 0.9327], ["O", 0.3059, 0.3565, 0.8483], ["O", 0.5284, 0.2096, 0.7504], ["O", 0.5378, 0.2139, 0.8516], ["Ho", 0.582, 0.7567, 0.8654], ["O", 0.6185, 0.0231, 0.707], ["Y", 0.9786, 0.3753, 0.8014], ["O", 0.3498, 0.1725, 0.9631], ["O", 0.4871, 0.4909, 0.6431], ["O", 0.5117, 0.0081, 0.9634], ["O", 0.6543, 0.3244, 0.6452], ["Y", 0.3043, 0.7631, 0.6766], ["Y", 0.0492, 0.5933, 0.741], ["O", 0.4561, 0.7128, 0.7005], ["O", 0.5381, 0.972, 0.7804], ["O", 0.1346, 0.5428, 0.9088], ["Y", 0.0251, 0.8581, 0.6749], ["O", 0.6116, 0.6629, 0.7506], ["Ho", 0.4938, 0.391, 0.8719], ["Ho", 0.9124, 0.7777, 0.8752], ["O", 0.7984, 0.3268, 0.7016], ["O", 0.2965, 0.3952, 0.7675], ["Ho", 0.7422, 0.1902, 0.741], ["Y", 0.9661, 0.3335, 0.9306], ["Ho", 0.6854, 0.6392, 0.9348], ["Y", 0.7338, 0.9752, 0.8027], ["Y", 0.2953, 0.0073, 0.864], ["O", 0.3774, 0.1789, 0.9015], ["Y", 0.597, 0.6678, 0.6752], ["Y", 0.8033, 0.0028, 0.9324], ["Ho", 0.3861, 0.5013, 0.808], ["O", 0.1222, 0.8718, 0.9017], ["Y", 0.3394, 0.808, 0.8047], ["O", 0.2997, 0.9631, 0.6966], ["Ho", 0.3294, 0.315, 0.6732], ["O", 0.7808, 0.9883, 0.7529], ["O", 0.003, 0.1549, 0.8089], ["O", 0.299, 0.2345, 0.7196], ["O", 0.2008, 0.5605, 0.8162], ["O", 0.7239, 0.9889, 0.8527], ["O", 0.1597, 0.8195, 0.6447], ["O", 0.1713, 0.3389, 0.6452], ["O", 0.6734, 0.8222, 0.9625], ["O", 0.3306, 0.6839, 0.9638], ["Ho", 0.2989, 0.0171, 0.7412], ["O", 0.8101, 0.8368, 0.6969], ["O", 0.995, 0.4961, 0.9643], ["O", 0.3012, 0.0115, 0.8091], ["O", 0.5156, 0.7441, 0.8162], ["O", 0.7472, 0.209, 0.8082], ["O", 0.8576, 0.6764, 0.9652], ["O", 0.5555, 0.4182, 0.7972], ["O", 0.984, 0.0025, 0.9623], ["O", 0.2555, 0.7869, 0.7568], ["O", 0.854, 0.8207, 0.7974], ["O", 0.4895, 0.9797, 0.6446], ["Ho", 0.7877, 0.4962, 0.6784], ["Y", 0.8441, 0.8121, 0.7438], ["O", 0.1378, 0.5688, 0.7002], ["O", 0.9734, 0.5042, 0.6448], ["O", 0.3363, 0.6527, 0.6421], ["Y", 0.0187, 0.372, 0.6749], ["Ho", 0.3218, 0.5291, 0.9354], ["Ho", 0.7345, 0.1936, 0.8607], ["O", 0.4828, 0.563, 0.9004], ["O", 0.9929, 0.003, 0.6462], ["O", 0.087, 0.9985, 0.7548], ["O", 0.1582, 0.3447, 0.9615], ["Ho", 0.1191, 0.5966, 0.8609], ["O", 0.8409, 0.6043, 0.9073], ["O", 0.6723, 0.3519, 0.9637], ["O", 0.166, 0.868, 0.9637], ["Y", 0.784, 0.5962, 0.8101], ["Y", 0.5447, 0.1777, 0.9358], ["Y", 0.0736, 0.2065, 0.8593], ["O", 0.087, 0.0058, 0.8534], ["O", 0.8314, 0.6773, 0.6466], ["O", 0.3191, 0.817, 0.8555]]}, "structure_after_r2scan": {"lattice_angstrom": [[9.228, 5.328, 0.0], [-9.228, 5.328, 0.0], [0.0, 0.0, 45.081]], "sites_fractional": [["Si", 0.9953, 0.501, 0.6086], ["Si", 0.1656, 0.8282, 0.6082], ["Si", 0.9984, 0.9999, 0.609], ["Si", 0.1684, 0.333, 0.6078], ["Si", 0.3304, 0.6595, 0.6065], ["Si", 0.3341, 0.162, 0.6087], ["Si", 0.4965, 0.4967, 0.6068], ["Si", 0.666, 0.8348, 0.6075], ["Si", 0.4966, 0.9919, 0.6081], ["Si", 0.6624, 0.328, 0.609], ["Si", 0.831, 0.6667, 0.6091], ["Si", 0.8344, 0.1698, 0.6083], ["C", 0.1637, 0.6634, 0.5938], ["C", 0.3319, 0.9962, 0.5945], ["C", 0.167, 0.1642, 0.5951], ["C", 0.3321, 0.4957, 0.5925], ["C", 0.498, 0.8293, 0.5935], ["C", 0.4983, 0.3298, 0.5943], ["C", 0.6656, 0.6662, 0.5946], ["C", 0.8338, 0.0018, 0.5944], ["C", 0.6641, 0.163, 0.5948], ["C", 0.8281, 0.4982, 0.5949], ["C", 0.9988, 0.8322, 0.5952], ["C", 0.001, 0.3355, 0.5947], ["Si", 0.1658, 0.6658, 0.5521], ["Si", 0.333, 0.9993, 0.5523], ["Si", 0.1669, 0.1661, 0.5526], ["Si", 0.3329, 0.499, 0.5515], ["Si", 0.4998, 0.8328, 0.5519], ["Si", 0.4996, 0.3323, 0.5523], ["Si", 0.6666, 0.6665, 0.5523], ["Si", 0.8336, 0.0006, 0.5523], ["Si", 0.666, 0.1659, 0.5525], ["Si", 0.832, 0.4997, 0.5525], ["Si", 0.9996, 0.833, 0.5526], ["Si", 0.0005, 0.3341, 0.5524], ["C", 0.1667, 0.5, 0.5382], ["C", 0.3333, 0.8333, 0.5382], ["C", 0.1667, 1.0, 0.5382], ["C", 0.3333, 0.3333, 0.5382], ["C", 0.5, 0.6667, 0.5382], ["C", 0.5, 0.1667, 0.5382], ["C", 0.6667, 0.5, 0.5382], ["C", 0.8333, 0.8333, 0.5382], ["C", 0.6667, 1.0, 0.5382], ["C", 0.8333, 0.3333, 0.5382], ["C", 0.0, 0.6667, 0.5382], ["C", 0.0, 0.1667, 0.5382], ["Si", 0.1667, 0.5, 0.4962], ["Si", 0.3333, 0.8333, 0.4962], ["Si", 0.1667, 1.0, 0.4962], ["Si", 0.3333, 0.3333, 0.4962], ["Si", 0.5, 0.6667, 0.4962], ["Si", 0.5, 0.1667, 0.4962], ["Si", 0.6667, 0.5, 0.4962], ["Si", 0.8333, 0.8333, 0.4962], ["Si", 0.6667, 1.0, 0.4962], ["Si", 0.8333, 0.3333, 0.4962], ["Si", 0.0, 0.6667, 0.4962], ["Si", 0.0, 0.1667, 0.4962], ["C", 0.1667, 0.6667, 0.4822], ["C", 0.3333, 0.0, 0.4822], ["C", 0.1667, 0.1667, 0.4822], ["C", 0.3333, 0.5, 0.4822], ["C", 0.5, 0.8333, 0.4822], ["C", 0.5, 0.3333, 0.4822], ["C", 0.6667, 0.6667, 0.4822], ["C", 0.8333, 0.0, 0.4822], ["C", 0.6667, 0.1667, 0.4822], ["C", 0.8333, 0.5, 0.4822], ["C", 0.0, 0.8333, 0.4822], ["C", 0.0, 0.3333, 0.4822], ["Si", 0.1667, 0.6667, 0.4403], ["Si", 0.3333, 0.0, 0.4403], ["Si", 0.1667, 0.1667, 0.4403], ["Si", 0.3333, 0.5, 0.4403], ["Si", 0.5, 0.8333, 0.4403], ["Si", 0.5, 0.3333, 0.4403], ["Si", 0.6667, 0.6667, 0.4403], ["Si", 0.8333, 0.0, 0.4403], ["Si", 0.6667, 0.1667, 0.4403], ["Si", 0.8333, 0.5, 0.4403], ["Si", 0.0, 0.8333, 0.4403], ["Si", 0.0, 0.3333, 0.4403], ["C", 1.0, 0.5, 0.4265], ["C", 0.1667, 0.8333, 0.4265], ["C", 0.0, 0.0, 0.4265], ["C", 0.1667, 0.3333, 0.4265], ["C", 0.3333, 0.6667, 0.4265], ["C", 0.3333, 0.1667, 0.4265], ["C", 0.5, 0.5, 0.4265], ["C", 0.6667, 0.8333, 0.4265], ["C", 0.5, 1.0, 0.4265], ["C", 0.6667, 0.3333, 0.4265], ["C", 0.8333, 0.6667, 0.4265], ["C", 0.8333, 0.1667, 0.4265], ["Si", 1.0, 0.5, 0.3845], ["Si", 0.1667, 0.8333, 0.3845], ["Si", 0.0, 0.0, 0.3845], ["Si", 0.1667, 0.3333, 0.3845], ["Si", 0.3333, 0.6667, 0.3845], ["Si", 0.3333, 0.1667, 0.3845], ["Si", 0.5, 0.5, 0.3845], ["Si", 0.6667, 0.8333, 0.3845], ["Si", 0.5, 1.0, 0.3845], ["Si", 0.6667, 0.3333, 0.3845], ["Si", 0.8333, 0.6667, 0.3845], ["Si", 0.8333, 0.1667, 0.3845], ["C", 0.1667, 0.6667, 0.3705], ["C", 0.3333, 0.0, 0.3705], ["C", 0.1667, 0.1667, 0.3705], ["C", 0.3333, 0.5, 0.3705], ["C", 0.5, 0.8333, 0.3705], ["C", 0.5, 0.3333, 0.3705], ["C", 0.6667, 0.6667, 0.3705], ["C", 0.8333, 0.0, 0.3705], ["C", 0.6667, 0.1667, 0.3705], ["C", 0.8333, 0.5, 0.3705], ["C", 0.0, 0.8333, 0.3705], ["C", 0.0, 0.3333, 0.3705], ["H", 0.1667, 0.6667, 0.3468], ["H", 0.3333, 0.0, 0.3468], ["H", 0.1667, 0.1667, 0.3468], ["H", 0.3333, 0.5, 0.3468], ["H", 0.5, 0.8333, 0.3468], ["H", 0.5, 0.3333, 0.3468], ["H", 0.6667, 0.6667, 0.3468], ["H", 0.8333, 0.0, 0.3468], ["H", 0.6667, 0.1667, 0.3468], ["H", 0.8333, 0.5, 0.3468], ["H", 0.0, 0.8333, 0.3468], ["H", 0.0, 0.3333, 0.3468], ["Si", 0.9993, 0.4983, 0.0006], ["Si", 0.1693, 0.8425, 0.9998], ["Si", 0.9972, 0.9999, 0.9993], ["Si", 0.1658, 0.3345, 0.9986], ["Si", 0.3331, 0.6716, 0.9992], ["Si", 0.3387, 0.1686, 0.9994], ["Si", 0.4986, 0.5001, 0.9997], ["Si", 0.6671, 0.8289, 0.999], ["Si", 0.5032, 1.0, 0.9994], ["Si", 0.6697, 0.3389, 0.9997], ["Si", 0.8414, 0.6692, 0.0011], ["Si", 0.8335, 0.1669, 0.0008], ["C", 0.1659, 0.6705, 0.0129], ["C", 0.3376, 0.0025, 0.0139], ["C", 0.168, 0.1677, 0.012], ["C", 0.3322, 0.5017, 0.013], ["C", 0.5026, 0.8334, 0.0132], ["C", 0.5011, 0.3357, 0.0136], ["C", 0.6689, 0.6649, 0.0133], ["C", 0.8315, 0.9985, 0.0136], ["C", 0.6679, 0.1695, 0.0135], ["C", 0.8357, 0.5009, 0.0146], ["C", 0.0024, 0.8382, 0.0145], ["C", 0.0012, 0.3331, 0.014], ["Si", 0.1664, 0.6676, 0.0554], ["Si", 0.3341, 0.0003, 0.0556], ["Si", 0.1669, 0.1668, 0.0551], ["Si", 0.3328, 0.5, 0.0553], ["Si", 0.5006, 0.8333, 0.0554], ["Si", 0.5001, 0.3336, 0.0556], ["Si", 0.6669, 0.6662, 0.0556], ["Si", 0.8326, 0.9991, 0.0556], ["Si", 0.6667, 0.1672, 0.0556], ["Si", 0.8335, 0.4998, 0.0561], ["Si", 0.0005, 0.8345, 0.056], ["Si", 0.0004, 0.3332, 0.0559], ["C", 0.1667, 0.5, 0.0697], ["C", 0.3333, 0.8333, 0.0697], ["C", 0.1667, 1.0, 0.0697], ["C", 0.3333, 0.3333, 0.0697], ["C", 0.5, 0.6667, 0.0697], ["C", 0.5, 0.1667, 0.0697], ["C", 0.6667, 0.5, 0.0697], ["C", 0.8333, 0.8333, 0.0697], ["C", 0.6667, 1.0, 0.0697], ["C", 0.8333, 0.3333, 0.0697], ["C", 0.0, 0.6667, 0.0697], ["C", 0.0, 0.1667, 0.0697], ["Si", 0.1667, 0.5, 0.1117], ["Si", 0.3333, 0.8333, 0.1117], ["Si", 0.1667, 1.0, 0.1117], ["Si", 0.3333, 0.3333, 0.1117], ["Si", 0.5, 0.6667, 0.1117], ["Si", 0.5, 0.1667, 0.1117], ["Si", 0.6667, 0.5, 0.1117], ["Si", 0.8333, 0.8333, 0.1117], ["Si", 0.6667, 1.0, 0.1117], ["Si", 0.8333, 0.3333, 0.1117], ["Si", 0.0, 0.6667, 0.1117], ["Si", 0.0, 0.1667, 0.1117], ["C", 0.1667, 0.6667, 0.1257], ["C", 0.3333, 0.0, 0.1257], ["C", 0.1667, 0.1667, 0.1257], ["C", 0.3333, 0.5, 0.1257], ["C", 0.5, 0.8333, 0.1257], ["C", 0.5, 0.3333, 0.1257], ["C", 0.6667, 0.6667, 0.1257], ["C", 0.8333, 0.0, 0.1257], ["C", 0.6667, 0.1667, 0.1257], ["C", 0.8333, 0.5, 0.1257], ["C", 0.0, 0.8333, 0.1257], ["C", 0.0, 0.3333, 0.1257], ["Si", 0.1667, 0.6667, 0.1676], ["Si", 0.3333, 0.0, 0.1676], ["Si", 0.1667, 0.1667, 0.1676], ["Si", 0.3333, 0.5, 0.1676], ["Si", 0.5, 0.8333, 0.1676], ["Si", 0.5, 0.3333, 0.1676], ["Si", 0.6667, 0.6667, 0.1676], ["Si", 0.8333, 0.0, 0.1676], ["Si", 0.6667, 0.1667, 0.1676], ["Si", 0.8333, 0.5, 0.1676], ["Si", 0.0, 0.8333, 0.1676], ["Si", 0.0, 0.3333, 0.1676], ["C", 1.0, 0.5, 0.1814], ["C", 0.1667, 0.8333, 0.1814], ["C", 0.0, 0.0, 0.1814], ["C", 0.1667, 0.3333, 0.1814], ["C", 0.3333, 0.6667, 0.1814], ["C", 0.3333, 0.1667, 0.1814], ["C", 0.5, 0.5, 0.1814], ["C", 0.6667, 0.8333, 0.1814], ["C", 0.5, 1.0, 0.1814], ["C", 0.6667, 0.3333, 0.1814], ["C", 0.8333, 0.6667, 0.1814], ["C", 0.8333, 0.1667, 0.1814], ["Si", 1.0, 0.5, 0.2234], ["Si", 0.1667, 0.8333, 0.2234], ["Si", 0.0, 0.0, 0.2234], ["Si", 0.1667, 0.3333, 0.2234], ["Si", 0.3333, 0.6667, 0.2234], ["Si", 0.3333, 0.1667, 0.2234], ["Si", 0.5, 0.5, 0.2234], ["Si", 0.6667, 0.8333, 0.2234], ["Si", 0.5, 1.0, 0.2234], ["Si", 0.6667, 0.3333, 0.2234], ["Si", 0.8333, 0.6667, 0.2234], ["Si", 0.8333, 0.1667, 0.2234], ["C", 0.1667, 0.6667, 0.2374], ["C", 0.3333, 0.0, 0.2374], ["C", 0.1667, 0.1667, 0.2374], ["C", 0.3333, 0.5, 0.2374], ["C", 0.5, 0.8333, 0.2374], ["C", 0.5, 0.3333, 0.2374], ["C", 0.6667, 0.6667, 0.2374], ["C", 0.8333, 0.0, 0.2374], ["C", 0.6667, 0.1667, 0.2374], ["C", 0.8333, 0.5, 0.2374], ["C", 0.0, 0.8333, 0.2374], ["C", 0.0, 0.3333, 0.2374], ["H", 0.1667, 0.6667, 0.2611], ["H", 0.3333, 0.0, 0.2611], ["H", 0.1667, 0.1667, 0.2611], ["H", 0.3333, 0.5, 0.2611], ["H", 0.5, 0.8333, 0.2611], ["H", 0.5, 0.3333, 0.2611], ["H", 0.6667, 0.6667, 0.2611], ["H", 0.8333, 0.0, 0.2611], ["H", 0.6667, 0.1667, 0.2611], ["H", 0.8333, 0.5, 0.2611], ["H", 0.0, 0.8333, 0.2611], ["H", 0.0, 0.3333, 0.2611], ["O", 0.9487, 0.6849, 0.7125], ["O", 0.9707, 0.3309, 0.8549], ["Ho", 0.5036, 0.4013, 0.744], ["Ho", 0.5183, 0.126, 0.6765], ["O", 0.0163, 0.1877, 0.6993], ["Ho", 0.0822, 0.9865, 0.8038], ["O", 0.493, 0.5044, 0.9629], ["O", 0.9681, 0.6376, 0.8433], ["O", 0.9928, 0.3265, 0.7551], ["O", 0.7629, 0.811, 0.9012], ["O", 0.6725, 0.5984, 0.8517], ["Y", 0.116, 0.213, 0.7425], ["O", 0.5823, 0.451, 0.6963], ["O", 0.8441, 0.1852, 0.6447], ["Y", 0.8149, 0.0222, 0.6762], ["O", 0.8392, 0.1653, 0.9644], ["O", 0.6725, 0.8434, 0.6438], ["O", 0.3457, 0.1606, 0.646], ["O", 0.8925, 0.4957, 0.7813], ["O", 0.0287, 0.1535, 0.9079], ["Y", 0.5654, 0.8286, 0.7385], ["Ho", 0.0436, 0.6739, 0.9362], ["O", 0.7405, 0.1688, 0.9089], ["Ho", 0.5393, 0.1865, 0.8012], ["Ho", 0.1716, 0.0483, 0.9335], ["O", 0.312, 0.3381, 0.8478], ["O", 0.5362, 0.199, 0.7513], ["O", 0.5473, 0.2035, 0.8514], ["Ho", 0.5908, 0.7378, 0.8657], ["O", 0.6416, 0.0416, 0.706], ["Y", 0.9809, 0.3569, 0.802], ["O", 0.3503, 0.1677, 0.9628], ["O", 0.4897, 0.4909, 0.6431], ["O", 0.5104, 0.0025, 0.9633], ["O", 0.6551, 0.3169, 0.6459], ["Y", 0.3093, 0.7585, 0.6767], ["Y", 0.0389, 0.5678, 0.7393], ["O", 0.4785, 0.7271, 0.698], ["O", 0.5328, 0.941, 0.7787], ["O", 0.1374, 0.5327, 0.9084], ["Y", 0.0296, 0.8567, 0.6743], ["O", 0.6262, 0.656, 0.7488], ["Ho", 0.4965, 0.3754, 0.8722], ["Ho", 0.9167, 0.7607, 0.8757], ["O", 0.8414, 0.3598, 0.7067], ["O", 0.3107, 0.3858, 0.767], ["Ho", 0.7565, 0.1952, 0.7412], ["Y", 0.9697, 0.326, 0.9309], ["Ho", 0.6897, 0.6297, 0.9356], ["Y", 0.7336, 0.9568, 0.8025], ["Y", 0.2959, 0.9945, 0.864], ["O", 0.3779, 0.1689, 0.9006], ["Y", 0.6143, 0.6662, 0.6749], ["Y", 0.8093, 0.9939, 0.9326], ["Ho", 0.3907, 0.4844, 0.8083], ["O", 0.1246, 0.861, 0.9015], ["Y", 0.3374, 0.7877, 0.8042], ["O", 0.3101, 0.9567, 0.6986], ["Ho", 0.3353, 0.3168, 0.6725], ["O", 0.7943, 0.9844, 0.753], ["O", 0.0101, 0.1437, 0.8094], ["O", 0.3135, 0.2355, 0.7181], ["O", 0.2038, 0.5409, 0.8168], ["O", 0.7267, 0.9713, 0.8523], ["O", 0.1633, 0.8185, 0.6447], ["O", 0.1764, 0.3334, 0.6445], ["O", 0.6754, 0.8151, 0.9621], ["O", 0.3289, 0.6765, 0.9631], ["Ho", 0.3052, 0.9969, 0.7441], ["O", 0.8191, 0.8398, 0.6974], ["O", 0.9941, 0.4884, 0.9641], ["O", 0.3098, 0.0069, 0.8078], ["O", 0.5187, 0.7233, 0.8174], ["O", 0.7458, 0.1842, 0.8074], ["O", 0.8627, 0.673, 0.965], ["O", 0.5589, 0.406, 0.7977], ["O", 0.988, 0.9989, 0.9623], ["O", 0.2296, 0.7696, 0.7596], ["O", 0.8661, 0.8092, 0.7964], ["O", 0.4875, 0.9765, 0.6447], ["Ho", 0.7953, 0.4901, 0.6773], ["Y", 0.8601, 0.8058, 0.7433], ["O", 0.1595, 0.5621, 0.7016], ["O", 0.9765, 0.5018, 0.645], ["O", 0.3238, 0.6423, 0.6418], ["Y", 0.0333, 0.3743, 0.6742], ["Ho", 0.3257, 0.5213, 0.9359], ["Ho", 0.7382, 0.1745, 0.8608], ["O", 0.4858, 0.5488, 0.8998], ["O", 0.9932, 0.9982, 0.6457], ["O", 0.0997, 0.995, 0.7544], ["O", 0.1608, 0.341, 0.9613], ["Ho", 0.1221, 0.5809, 0.8609], ["O", 0.8469, 0.5931, 0.9081], ["O", 0.6707, 0.349, 0.9633], ["O", 0.1663, 0.8632, 0.9634], ["Y", 0.7893, 0.5832, 0.81], ["Y", 0.5477, 0.1721, 0.936], ["Y", 0.0787, 0.1918, 0.8598], ["O", 0.0886, 0.9889, 0.8525], ["O", 0.8309, 0.6729, 0.6468], ["O", 0.3132, 0.8026, 0.8541]]}, "definitions": "The barrier for holes is the channel's valence edge less the insulator's, and that for electrons is the insulator's conduction edge less the channel's. By our own rule, the glass's valence edge passes over one filled level for every 20 anions, which in oxides usually puts it 0.2 to 0.7 eV under the highest, and with nitrogen can put it further. Its conduction edge passes over up to as many empty levels that are spread over fewer than ten atoms.", "notes_on_the_results": {"caveats": ["Half or more of this design's stacks partly crystallised, so its mean barriers aren't those of a wholly amorphous insulator."]}, "run_times": ["r²SCAN and HSE06 on the channel's crystal in our DFT code (8 atoms): 8 s on 16 vCPUs (Intel Xeon).", "melt, quench and vibrations of the glass with PET-MAD, 6 runs (100 atoms): 1,617 to 1,989 s each on 4 vCPUs (Intel Xeon).", "r²SCAN relaxation of the glass in our DFT code, 6 runs (100 atoms): 175 to 1,210 s each on 16 vCPUs (Intel Xeon).", "levels of the glass in our DFT code, once with HSE06 and twice with dielectric-dependent PBE0, 6 runs (100 atoms): 200 to 549 s each on 16 vCPUs (AMD EPYC, Intel Xeon).", "melt and quench of the insulator on the channel with PET-MAD, 10 runs (270 atoms): 1,146 to 2,612 s each on 16 vCPUs (AMD EPYC).", "r²SCAN relaxation of the stack in our DFT code, 10 runs (366 atoms): 250 to 717 s each on 16 vCPUs (Intel Xeon)."]}